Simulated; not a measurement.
{"formula": "BaAu4In", "space_group": "C2/m", "property": "Bader charges", "method": {"name": "r²SCAN, with Bader's analysis of the density", "program": "our DFT code", "known_error": "In our tests on over 100 crystals, our DFT code's and VASP's mean charges of an element differed by 0.01 e in the median, and by about 0.3 e at most, in perchlorates, where our DFT code's match a calculation with all the electrons."}, "notes": ["Sites are numbered by element in the order of the structure's list, and are given only where an element's atoms differ by 0.05 e or more.", "A Bader charge is not an oxidation state: in a salt it's usually smaller, and in an alloy it also counts how the atoms share the space.", "Our own script averages the atoms' charges, and gives any maximum of the density on a bond between two like atoms of a non-metal or metalloid to those atoms.", "Electrons between the atoms, as in an electride, count as an atom's unless the density has a maximum there.", "The values leave out spin–orbit coupling."], "structure": {"cell": {"a": 10.501, "b": 7.629, "c": 7.51, "beta": 107.13}, "sites": [["Ba", "4i", 0.1881, 0, 0.7725], ["Au", "4g", 0, 0.318, 0], ["Au", "4i", 0.1181, 0, 0.1655], ["Au", "8j", 0.1107, 0.2725, 0.4137], ["In", "4i", 0.3893, 0, 0.2776]], "relaxed_in": "r²SCAN", "starting_structure": "a calculated one from the Alexandria database"}, "values": {"mean_charges_e": {"Ba": 1.39, "Au": -0.51, "In": 0.66}, "charges_of_unlike_sites_e": {"Au1": -0.48, "Au2": -0.48, "Au3": -0.54}, "mean_basin_volumes_Å3": {"Ba": 25.5, "Au": 24.5, "In": 20.1}}, "ground_state": {"method": "r²SCAN", "program": "our DFT code", "energy_above_hull_meV_per_atom": 40, "magnetic_order": "none"}, "run_times": {"this_property": ["Our DFT code, r²SCAN single point with Bader charges (12 atoms, 384 k-points): 25 s on 16 vCPUs (AMD EPYC)."]}}